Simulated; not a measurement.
{"molecule": "W(CO)5(NH3)", "what": "How amminepentacarbonyltungsten ionises, takes up an electron and breaks into ions, in the gas", "formula": "C5H3NO5W", "ligands": {"CO": "carbonyl", "NH3": "ammine"}, "about": "Each species is calculated as one molecule in vacuum, in its lowest form found. Molecules are chosen to fill series, and some have never been made.", "series": ["The ions of M(CO)5(NH3), in the gas", "The ions of W(CO)5L (L neutral), in the gas", "The ions of W(CO)ₙ(NH3), in the gas", "Ions by the loss of CO from M(CO)5(NH3), in the gas", "Ions by the loss of CO from W(CO)5L (L neutral), in the gas", "Ions by the loss of CO from W(CO)ₙ(NH3), in the gas", "Ions by the loss of NH3 from M(CO)5(NH3), in the gas", "Ions by the loss of L from W(CO)5L (L neutral), in the gas", "Ions by the loss of NH3 from W(CO)ₙ(NH3), in the gas"], "method": {"program": "PySCF 2.15.1, with density fitting. Our own code converges most of its orbitals, by direct minimisation, moves the atoms, and does some of its sums in a faster order.", "structures": "Relaxed in ωB97X-D3(BJ) and def2-TZVP (def2-SVP on C and H past 12 atoms), with core potentials beyond Kr, and with diffuse s and p functions for an anion. Differences of its forces gave the harmonic vibrations. Hirshfeld's charges and spins rest on spherical, spin-restricted Hartree–Fock atoms in their ground configurations, with fractional fillings.", "search": "A neutral's shapes, conformers and spins were searched with the learned potential OrbMol-v2, and then with DFT. Each ion was relaxed in its likely spins, first in def2-SVP, from the neutral's structure, from forms that the potential proposed and, with up to 8 atoms, from stretched and bent ones. It's the lowest form that any start reached, even if its bonds changed. Other isomers weren't searched for, and may lie lower. A second search for W(CO)5(NH3)⁻ started with a neutral ligand pulled off.", "energies": "Differences of single points on those structures, with all electrons and scalar relativity (X2C), in x2c-TZVPPall with diffuse s, p and d functions (on H, x2c-TZVPall with a diffuse s). Each electronic state is the lowest found in ωB97X-D3(BJ), and the other methods start from it. Open shells are unrestricted, and so is a singlet where that was found to lower it. The main method is ωB97M-V, whose VV10 term is added after convergence, and B2GP-PLYP is a double hybrid. Each species has the spin that is lowest in ωB97M-V, unless all three other functionals put another lower. PBE0, and r²SCAN more so, tend to spread a hole or an extra electron too widely, which makes such ions too stable. An anion counts only if it holds its electron, in ωB97M-V and at its own structure, since the energy of one that doesn't depends on the basis.", "shared_terms": "Every method's value includes the same spin–orbit shift, from two-component X2C with Boettger's screening, in a split-valence basis, with 30% exact and 70% non-collinear Slater exchange, whose spin part is scaled where a transition metal's spin would otherwise change. In tests that scaling itself lowered a state by up to 0.14 eV (2% of an ionisation energy), and which states had it isn't recorded. The shift can also miss much of a degenerate level's lowering, which matters most in small radicals of heavy metals. Adiabatic values and thresholds are for 0 K, with the same unscaled zero-point energies. Vertical ones have none. An affinity is positive where the anion lies below the neutral.", "neutrals_whose_search_was_refined_in_PBE0-D3(BJ)_in_dft": ["W(CO)5(NH3)", "W(CO)4(NH3)", "CO", "W(CO)5", "NH3"]}, "checks_against_measurements": ["On 24 measured vertical ionisation energies of transition metals' compounds (d⁰ and d¹⁰ halides and oxides, metallocenes and two carbonyls), ωB97M-V is off by a mean of 0.22 eV (2.3%), which passes the limit of 5% that was set beforehand, as do its trends. It had no case like this one, so this counts as unchecked.", "On 23 measured adiabatic ionisation energies of transition metals' compounds (small oxides, carbonyls, Cp compounds and three monofluorides), ωB97M-V is off by a mean of 0.22 eV (2.9%), which passes the limit of 5% that was set beforehand, as do its trends. It had no case like this one, so this counts as unchecked.", "On 36 measured adiabatic electron affinities of transition metals' compounds (mostly oxides and carbonyls, with only two halides), ωB97M-V is off by a mean of 0.20 eV (9.8%), which passes the limit of 12% that was set beforehand, as do its trends. It had no case like this one, so this counts as unchecked.", "On 14 measured vertical detachment energies (two thirds of them of metal halides' closed-shell anions), ωB97M-V is off by a mean of 0.13 eV (2.7%), but that is too few to judge. It gave no value for 1 more. Its mean signed error is -2.0%, and its largest is 0.22 eV. Its differences between related molecules are 17% off, and 5 of the 5 that are clearly not zero have the right sign. The other methods' mean errors are PBE0-D3(BJ) 11.1% on 14, r²SCAN-D4 15.0% on 14, B2GP-PLYP-D3(BJ) 5.4% on 14, CCSD(T) 1.2% on 14.", "On 16 measured thresholds of dissociative ionisation (of halomethanes, three hydrides and three carbonyls), ωB97M-V is off by a mean of 0.25 eV (2.1%), which passes the limit of 3% that was set beforehand, as do its trends. It had no case like this one, so this counts as unchecked.", "Vertical affinities and the other thresholds have no check of their own."], "check_of_the_search": "120 of these molecules, of up to 25 atoms, were drawn at random and calculated again from other starts, with twice the search. Of 63 main-group ones, 59 kept their ionisation energies and adiabatic affinity within 0.05 eV (about 0.5% of an ionisation energy), and in 1 a value changed by over 0.2 eV or only one search found the ion. Of 57 with a transition metal, 54 kept their ionisation energies and adiabatic affinity within 0.05 eV (about 0.5% of an ionisation energy), and in none a value changed by over 0.2 eV or only one search found the ion.", "check_in_a_second_code": "Psi4 1.11 repeated ωB97M-V's single points for 56 small molecules drawn at random, from its own first guess and with no search for the electronic state. Of 99 adiabatic ionisation energies and affinities, 88 agree within 0.02 eV (about 0.2% of an ionisation energy, or 1% of an affinity), and 9 differ by over 0.1 eV. In 8 of those Psi4's total energies are the higher, as they would be if it stopped in a higher state. The median difference is 0.3 meV. ", "doubts": ["Some of these results are doubtful; see the notes after them."], "ionisation": {"vertical_ionisation_energy": {"eV": {"ωB97M-V": 7.35, "PBE0-D3(BJ)": 7.69, "r²SCAN-D4": 7.79, "B2GP-PLYP-D3(BJ)": 7.75}, "agreement": "They agree on its sign, and span 0.44 eV (6% of ωB97M-V's).", "of_which_eV": {"spin–orbit": -0.08}}, "adiabatic_ionisation_energy": {"eV": {"ωB97M-V": 7.15, "PBE0-D3(BJ)": 7.58, "r²SCAN-D4": 7.74, "B2GP-PLYP-D3(BJ)": 7.65}, "agreement": "They agree on its sign, and span 0.59 eV (8% of ωB97M-V's).", "of_which_eV": {"zero-point": -0.02, "spin–orbit": -0.02}}, "the_ion's_relaxation_from_the_neutral's_structure_in_ωB97M-V_eV": -0.25, "the_orbital_that_is_emptied_in_ωB97M-V": {"percent_on": {"W 5d": 63, "O 2p": 20, "C 2p": 14}, "rms_radius_Å": 1.9, "without_that_electron_it_is_a": "doublet"}}, "attachment": {"vertical_electron_affinity": {"eV": {"ωB97M-V": 0.52, "PBE0-D3(BJ)": 0.81, "r²SCAN-D4": 0.87, "B2GP-PLYP-D3(BJ)": 0.68}, "agreement": "They agree on its sign, and span 0.35 eV (67% of ωB97M-V's).", "of_which_eV": {"spin–orbit": 0.0}}, "adiabatic_electron_affinity": {"the_ion_is": "loosely held pieces", "eV": {"ωB97M-V": 0.85, "PBE0-D3(BJ)": 1.01, "r²SCAN-D4": 1.13, "B2GP-PLYP-D3(BJ)": 0.82}, "agreement": "They agree on its sign, and span 0.31 eV (36% of ωB97M-V's).", "of_which_eV": {"zero-point": 0.13, "spin–orbit": 0.0}}, "anion's_vertical_detachment_energy": {"the_ion_is": "loosely held pieces", "eV": {"ωB97M-V": 2.28, "PBE0-D3(BJ)": 2.4, "r²SCAN-D4": 2.38, "B2GP-PLYP-D3(BJ)": 2.24}, "agreement": "They agree on its sign, and span 0.16 eV (7% of ωB97M-V's).", "of_which_eV": {"spin–orbit": -0.01}}, "the_ion's_relaxation_from_the_neutral's_structure_in_ωB97M-V_eV": -0.2, "the_extra_electron's_orbital_in_the_relaxed_anion_in_ωB97M-V": {"percent_on": {"C 2p": 46, "O 2p": 20, "W 5d": 18, "beyond the free atoms' filled and partly filled shells": 7}, "rms_radius_Å": 2.3, "without_that_electron_it_is_a": "singlet"}, "notes": ["W(CO)5(NH3)⁻ has 1 stretched or broken W–N bond (3.50 Å). Without the long bond, its pieces are C5O5W (Hirshfeld charge -0.97) and NH3 (Hirshfeld charge -0.03).", "A spectrum is unlikely to show the adiabatic value, since that form is so unlike the neutral, and a barrier may lie between them.", "In the search's def2-SVP, the lowest form with the neutral's bonds is a doublet 0.1 eV higher, which may not be a minimum."]}, "breaking": {"a_threshold_is": "The least energy that an electron has to bring, for two parts at rest in their lowest forms. An ion can appear later than that, since no barrier or rate of breaking is calculated, and attachment happens only at the molecule's resonances, which aren't calculated either. A negative threshold means that the step gives out energy. To break a bond into neutrals or an ion pair, an electron usually has to excite the molecule first, which can take several eV more than the energy given. Only the breaks that are listed were calculated, and another, such as one within a ligand or the loss of H2 or HX, may need less.", "breaks": [{"parts": [{"species": "W(CO)4(NH3)", "name": "amminetetracarbonyltungsten", "spins": {"W(CO)4(NH3)": "singlet", "W(CO)4(NH3)⁺": "doublet", "W(CO)4(NH3)⁻": "doublet"}, "in_ωB97M-V_eV": {"adiabatic ionisation energy": 7.06, "adiabatic electron affinity": 1.16}}, {"species": "CO", "name": "carbon monoxide", "spins": {"CO": "singlet", "CO⁺": "doublet"}, "in_ωB97M-V_eV": {"adiabatic ionisation energy": 14.21}, "notes": ["No form of CO⁻ was found that holds its electron and lies less than 1 eV above CO, in ωB97X-D3(BJ) and without zero-point energy."]}], "thresholds": [{"bond dissociation energy at 0 K": "W(CO)5(NH3) → W(CO)4(NH3) + CO", "eV": {"ωB97M-V": 1.7, "PBE0-D3(BJ)": 1.91, "r²SCAN-D4": 1.97, "B2GP-PLYP-D3(BJ)": 1.88}, "agreement": "They agree on its sign, and span 0.27 eV (16% of ωB97M-V's).", "of_which_eV": {"zero-point": -0.09, "spin–orbit": -0.01}}, {"dissociative ionisation": "e⁻ + W(CO)5(NH3) → W(CO)4(NH3)⁺ + CO + 2 e⁻", "eV": {"ωB97M-V": 8.76, "PBE0-D3(BJ)": 9.32, "r²SCAN-D4": 9.51, "B2GP-PLYP-D3(BJ)": 9.4}, "agreement": "They agree on its sign, and span 0.75 eV (9% of ωB97M-V's).", "of_which_eV": {"zero-point": -0.1, "spin–orbit": -0.03}, "dissociation_energy_of_W(CO)5(NH3)⁺_into_these_in_ωB97M-V_eV": 1.61}, {"dissociative ionisation": "e⁻ + W(CO)5(NH3) → W(CO)4(NH3) + CO⁺ + 2 e⁻", "eV": {"ωB97M-V": 15.92, "PBE0-D3(BJ)": 15.89, "r²SCAN-D4": 15.8, "B2GP-PLYP-D3(BJ)": 15.91}, "agreement": "They agree on its sign, and span 0.12 eV (1% of ωB97M-V's).", "of_which_eV": {"zero-point": -0.09, "spin–orbit": -0.01}, "dissociation_energy_of_W(CO)5(NH3)⁺_into_these_in_ωB97M-V_eV": 8.77}, {"dissociative attachment": "e⁻ + W(CO)5(NH3) → W(CO)4(NH3)⁻ + CO", "eV": {"ωB97M-V": 0.54, "PBE0-D3(BJ)": 0.59, "r²SCAN-D4": 0.52, "B2GP-PLYP-D3(BJ)": 0.65}, "agreement": "They agree on its sign, and span 0.13 eV (24% of ωB97M-V's).", "of_which_eV": {"zero-point": -0.14, "spin–orbit": -0.01}, "dissociation_energy_of_W(CO)5(NH3)⁻_into_these_in_ωB97M-V_eV": 1.39}, {"ion pair": "e⁻ + W(CO)5(NH3) → W(CO)4(NH3)⁻ + CO⁺ + e⁻", "eV": {"ωB97M-V": 14.75, "PBE0-D3(BJ)": 14.57, "r²SCAN-D4": 14.36, "B2GP-PLYP-D3(BJ)": 14.67}, "agreement": "They agree on its sign, and span 0.39 eV (3% of ωB97M-V's).", "of_which_eV": {"zero-point": -0.14, "spin–orbit": -0.01}}]}, {"parts": [{"species": "W(CO)5", "name": "pentacarbonyltungsten", "spins": {"W(CO)5": "singlet", "W(CO)5⁺": "doublet", "W(CO)5⁻": "doublet"}, "in_ωB97M-V_eV": {"adiabatic ionisation energy": 7.9, "adiabatic electron affinity": 2.07}}, {"species": "NH3", "name": "ammonia", "spins": {"NH3": "singlet", "NH3⁺": "doublet"}, "in_ωB97M-V_eV": {"adiabatic ionisation energy": 10.12}, "notes": ["No form of NH3⁻ was found that holds its electron and lies less than 1 eV above NH3, in ωB97X-D3(BJ) and without zero-point energy."]}], "thresholds": [{"bond dissociation energy at 0 K": "W(CO)5(NH3) → W(CO)5 + NH3", "eV": {"ωB97M-V": 1.39, "PBE0-D3(BJ)": 1.43, "r²SCAN-D4": 1.45, "B2GP-PLYP-D3(BJ)": 1.51}, "agreement": "They agree on its sign, and span 0.12 eV (9% of ωB97M-V's).", "of_which_eV": {"zero-point": -0.11, "spin–orbit": -0.02}}, {"dissociative ionisation": "e⁻ + W(CO)5(NH3) → W(CO)5⁺ + NH3 + 2 e⁻", "eV": {"ωB97M-V": 9.29, "PBE0-D3(BJ)": 9.78, "r²SCAN-D4": 9.97, "B2GP-PLYP-D3(BJ)": 9.9}, "agreement": "They agree on its sign, and span 0.68 eV (7% of ωB97M-V's).", "of_which_eV": {"zero-point": -0.14, "spin–orbit": -0.05}, "dissociation_energy_of_W(CO)5(NH3)⁺_into_these_in_ωB97M-V_eV": 2.14}, {"dissociative ionisation": "e⁻ + W(CO)5(NH3) → W(CO)5 + NH3⁺ + 2 e⁻", "eV": {"ωB97M-V": 11.5, "PBE0-D3(BJ)": 11.45, "r²SCAN-D4": 11.38, "B2GP-PLYP-D3(BJ)": 11.56}, "agreement": "They agree on its sign, and span 0.18 eV (2% of ωB97M-V's).", "of_which_eV": {"zero-point": -0.16, "spin–orbit": -0.02}, "dissociation_energy_of_W(CO)5(NH3)⁺_into_these_in_ωB97M-V_eV": 4.35}, {"dissociative attachment": "e⁻ + W(CO)5(NH3) → W(CO)5⁻ + NH3", "eV": {"ωB97M-V": -0.69, "PBE0-D3(BJ)": -0.83, "r²SCAN-D4": -0.94, "B2GP-PLYP-D3(BJ)": -0.65}, "agreement": "They agree on its sign, and span 0.29 eV (42% of ωB97M-V's).", "of_which_eV": {"zero-point": -0.15, "spin–orbit": 0.0}, "dissociation_energy_of_W(CO)5(NH3)⁻_into_these_in_ωB97M-V_eV": 0.17}, {"ion pair": "e⁻ + W(CO)5(NH3) → W(CO)5⁻ + NH3⁺ + e⁻", "eV": {"ωB97M-V": 9.43, "PBE0-D3(BJ)": 9.19, "r²SCAN-D4": 8.99, "B2GP-PLYP-D3(BJ)": 9.4}, "agreement": "They agree on its sign, and span 0.44 eV (5% of ωB97M-V's).", "of_which_eV": {"zero-point": -0.19, "spin–orbit": 0.0}}]}], "notes": ["In ωB97M-V the lowest dissociative ionisation here is e⁻ + W(CO)5(NH3) → W(CO)4(NH3)⁺ + CO + 2 e⁻, at 8.76 eV. It's the lowest in the other methods too.", "In ωB97M-V the lowest dissociative attachment here is e⁻ + W(CO)5(NH3) → W(CO)5⁻ + NH3, at -0.69 eV. It's the lowest in the other methods too."]}, "structures": [{"species": "W(CO)5(NH3)", "spin": "singlet", "in_ωB97X-D3(BJ)": {"parts": [{"part": "W", "count": 1, "Hirshfeld_charge_e": 0.02}, {"part": "CO", "count": 4, "distances_Å": {"W–C": 2.056}, "Hirshfeld_charge_e": -0.04}, {"part": "CO", "count": 1, "distances_Å": {"W–C": 1.984}, "Hirshfeld_charge_e": -0.12}, {"part": "NH3", "count": 1, "distances_Å": {"W–N": 2.344}, "Hirshfeld_charge_e": 0.27}], "angles_degrees": {"C–W–C": [89, 90, 178], "C–W–N": [91, 92, 180]}, "zero_point_energy_eV": 2.183, "atoms_Å": "W 0.000 0.000 0.000; C -0.916 -0.148 -1.834; O -1.383 -0.222 -2.878; C 1.693 0.450 -0.931; O 2.678 0.713 -1.472; C -0.450 2.006 0.062; O -0.659 3.132 0.072; C 0.991 0.156 1.795; O 1.587 0.250 2.770; C 0.520 -1.986 -0.112; O 0.848 -3.081 -0.195; N -1.997 -0.519 1.111; H -1.967 -1.442 1.531; H -2.187 0.141 1.857; H -2.797 -0.501 0.487"}}, {"species": "W(CO)5(NH3)⁺", "spin": "doublet", "⟨S²⟩_in_ωB97M-V": 0.75, "spins_relaxed": ["doublet", "quartet"], "starts_relaxed": {"by the learned potential": 24, "by DFT": 3}, "in_ωB97X-D3(BJ)": {"parts": [{"part": "W", "count": 1, "Hirshfeld_charge_e": 0.17, "Hirshfeld_spin": 0.65}, {"part": "CO", "count": 4, "distances_Å": {"W–C": 2.097}, "Hirshfeld_charge_e": 0.1, "Hirshfeld_spin": 0.05}, {"part": "CO", "count": 1, "distances_Å": {"W–C": 2.058}, "Hirshfeld_charge_e": 0.09, "Hirshfeld_spin": 0.14}, {"part": "NH3", "count": 1, "distances_Å": {"W–N": 2.293}, "Hirshfeld_charge_e": 0.35, "Hirshfeld_spin": 0.03}], "angles_degrees": {"C–W–C": [84, 89, 90, 96, 179], "C–W–N": [90, 91, 179]}, "zero_point_energy_eV": 2.166, "atoms_Å": "W 0.000 0.000 0.000; C -0.275 2.031 -0.445; O -0.456 3.127 -0.665; C -0.277 0.615 1.987; O -0.454 0.960 3.051; C 0.246 -0.631 -1.985; O 0.354 -0.996 -3.051; C -2.029 -0.288 -0.191; O -3.147 -0.446 -0.298; C 0.242 -2.035 0.449; O 0.352 -3.141 0.668; N 2.260 0.347 0.181; H 2.524 0.965 0.945; H 2.796 -0.509 0.309; H 2.631 0.779 -0.664"}}, {"species": "W(CO)5(NH3)⁻", "spin": "doublet", "⟨S²⟩_in_ωB97M-V": 0.77, "spins_relaxed": ["doublet", "quartet"], "starts_relaxed": {"by the learned potential": 20, "by DFT": 7}, "in_ωB97X-D3(BJ)": {"parts": [{"part": "W", "count": 1, "Hirshfeld_charge_e": -0.04, "Hirshfeld_spin": 0.27}, {"part": "CO", "count": 4, "distances_Å": {"W–C": 2.039}, "Hirshfeld_charge_e": -0.18, "Hirshfeld_spin": 0.17}, {"part": "CO", "count": 1, "distances_Å": {"W–C": 1.948}, "Hirshfeld_charge_e": -0.22, "Hirshfeld_spin": -0.07}, {"part": "NH3", "count": 1, "distances_Å": {"W–N": 3.5}, "Hirshfeld_charge_e": -0.03, "Hirshfeld_spin": 0.1}], "angles_degrees": {"C–W–C": [90, 94, 95, 171], "C–W–N": [85, 86, 180]}, "zero_point_energy_eV": 2.051, "atoms_Å": "W 0.000 0.000 0.000; C -1.056 -0.205 -1.732; O -1.660 -0.321 -2.717; C 1.675 0.444 -0.890; O 2.678 0.709 -1.422; C -0.631 1.935 0.136; O -0.992 3.034 0.214; C 0.776 0.134 1.881; O 1.215 0.211 2.953; C 0.352 -2.009 0.009; O 0.551 -3.152 0.015; N -2.996 -0.799 1.624; H -2.270 -1.506 1.717; H -3.083 -0.658 0.620; H -2.559 0.056 1.961"}}], "notes_on_the_results": {"doubts": ["ωB97M-V lies 0.56 eV outside the other functionals' range for e⁻ + W(CO)5(NH3) → W(CO)4(NH3)⁺ + CO + 2 e⁻ (and over 0.3 eV for the vertical ionisation energy, the adiabatic ionisation energy and 1 more threshold), so the main value is unsure. In smaller compounds of transition metals where it did so, CCSD(T) usually lay towards the others.", "In B2GP-PLYP-D3(BJ) the first search's form of W(CO)5(NH3)⁻ is lower than the one given, by up to 0.04 eV."]}, "run_times": ["ωB97X-D3(BJ) relaxations of a neutral species, with its vibrations, and its single points in four functionals and with spin–orbit coupling, and its ions at that structure, its Hartree–Fock orbitals and its dipole in small fields, in PySCF, 2 runs (11 to 15 atoms): 1,238 to 2,077 s each on 16 vCPUs (AMD EPYC, Intel Xeon).", "search over the ions' shapes, conformers and spins, with the learned potential OrbMol-v2, 4 runs (4 to 15 atoms): 15 to 102 s each on 4 vCPUs (AMD EPYC).", "ωB97X-D3(BJ) relaxations of a cation, with its vibrations, and its single points in four functionals and with spin–orbit coupling, in PySCF, 2 runs (11 to 15 atoms): 1,830 to 2,612 s each on 16 vCPUs (AMD EPYC, Intel Xeon).", "ωB97X-D3(BJ) relaxations of an anion, with its vibrations, and its single points in four functionals and with spin–orbit coupling, in PySCF, 2 runs (11 to 15 atoms): 1,757 to 2,323 s each on 16 vCPUs (AMD EPYC).", "ωB97X-D3(BJ) relaxations of an anion, with its vibrations, and its single points in four functionals and with spin–orbit coupling, in PySCF (15 atoms): 1,374 s on 32 vCPUs (AMD EPYC).", "ωB97X-D3(BJ) relaxations of a neutral species, with its vibrations, and its single points in four functionals and with spin–orbit coupling, and its ions at that structure, its Hartree–Fock orbitals and its dipole in small fields, in PySCF (13 atoms): 1,418 s on 8 vCPUs (AMD EPYC).", "ωB97X-D3(BJ) relaxations of a cation, with its vibrations, and its single points in four functionals and with spin–orbit coupling, in PySCF (13 atoms): 2,455 s on 8 vCPUs (AMD EPYC).", "ωB97X-D3(BJ) relaxations of an anion, with its vibrations, and its single points in four functionals and with spin–orbit coupling, in PySCF (13 atoms): 2,824 s on 8 vCPUs (AMD EPYC).", "ωB97X-D3(BJ) relaxations of a neutral species, with its vibrations, and its single points in four functionals and with spin–orbit coupling, and its ions at that structure, its Hartree–Fock orbitals and its dipole in small fields, in PySCF, 2 runs (2 to 4 atoms): 21 to 23 s each on 4 vCPUs (AMD EPYC).", "ωB97X-D3(BJ) relaxations of a cation, with its vibrations, and its single points in four functionals and with spin–orbit coupling, in PySCF, 2 runs (2 to 4 atoms): 26 to 30 s each on 4 vCPUs (AMD EPYC).", "ωB97X-D3(BJ) relaxations of an anion, in PySCF, 2 runs (2 to 4 atoms): 14 to 21 s each on 4 vCPUs (AMD EPYC)."]}